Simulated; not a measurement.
{"material": "WN on c-BN(001)", "family": "contacts to nitride semiconductors", "design": {"semiconductor": "c-BN", "face": "(001)", "contact": "WN"}, "name": "WN on c-BN(001)", "semiconductor": "c-BN", "semiconductor_face": "(001)", "contact": "WN", "contact_structure": "WC type", "contact_space_group": "P-6m2", "spin": "none, so any magnetic order is left out", "terminating_element": null, "segregated_element": null, "method": "Periodic cells of alternating semiconductor and contact, each with two interfaces and its own orientation of the contact, which takes the strain. The learned potential PET-MAD chose each cell's endings and arrangement. Our DFT code then relaxed all but the semiconductor's middle in r²SCAN (PAW, 480 eV). A barrier joins r²SCAN's Fermi level to the bulk's HSE06 band edges through the electrostatic potential in that middle, with spin–orbit coupling in the valence edge. It and the interface energy are means of the cell's two interfaces. The interface energy is against the bulk semiconductor and the strained contact, whose strain energy is the learned potential's, at the chemical potentials given, which are in the middle of any range that is left free, and against the pure element for any added atoms. That with no reservoir has each cell at the potentials that favour it least, of those that the two crystals allow. A relaxation has settled once its forces are under 0.12 eV/Å and the next step promises under 0.03 eV, or once they are under 0.35 eV/Å and two steps have gained under 0.03 eV.", "check_against_measurements": {"summary": "This method failed its comparison with measurements on such contacts. Against published electron barriers of 13 contacts on GaN and AlN, it was 1.16 eV off (root mean square), though studies of n-type and p-type layers differ by more than that among themselves. Within one study, the difference between two contacts was 1.00 eV off, which is worse than the 0.42 eV of predicting none. AlGaN₂, BN, most compounds and interface energies are unchecked. That comparison came before the search was made to favour stoichiometric faces, and a rerun of most of its cases was still worse than predicting none. The calculated gaps of GaN and AlN are 3.15 and 5.61 eV, against a measured 3.43 (Liu et al., MRS Proceedings) and 6.02 (Physical Review B 82, 075208, 2010). So these values are this method's, and aren't known to be a real contact's.", "properties": {}}, "notes": ["with one cell, the barrier is that of the arrangement found, and another search could give a different one", "every interface is clean and at 0 K; the search lets the outer 3 to 4 Å of each crystal mix, which for a reactive metal can take up most or all of the contact, as that may be only 11 Å thick", "the search is short and can miss the lowest arrangement, and the barriers have no image lowering or band bending", "the k-mesh is shifted to leave out the zone's centre, so states at a band's very edge aren't sampled; a negative barrier means that the Fermi level lies in the band, and its size is rough", "VASP supplied the band edges' small steps from the k-mesh to the true extrema, and the spin–orbit shift"], "electron_barrier_eV": 3.19, "hole_barrier_eV": 2.59, "hse06_band_gap_eV": 5.78, "interface_energy_J_per_m2": 1.18, "interface_energy_with_no_reservoir_J_per_m2": 1.32, "values_are": "means over the cells", "cells_without_a_result": 0, "barrier_standard_error_eV": 0.35, "barrier_standard_error_is": "from the difference between a cell's two interfaces", "chemical_potentials_against_the_elements_eV": {"B": -2.49, "N": -0.16, "W": -0.16}, "cells": [{"contact_face": "(0001)", "contact_strains_percent": [3.5, 2.4], "area_angstrom2": 52.2, "formula": "B72N108W30", "electron_barrier_eV": 3.19, "hole_barrier_eV": 2.59, "interface_energy_J_per_m2": 1.18, "rough_electron_barriers_at_the_semiconductors_upper_and_lower_faces_from_the_field_in_its_middle_eV": [2.84, 3.53], "k_mesh": [6, 4, 1], "largest_force_eV_per_angstrom": 0.336, "relaxation_settled": true, "thickest_mixed_layer_angstrom": 0.0, "contact_atoms": 58, "contact_atoms_over_3.6_angstrom_from_the_semiconductors": 35, "structure_from_the_learned_potential": {"lattice_angstrom": [[-5.11, 0.0, 0.0], [-2.555, -10.22, 0.0], [1.855, -0.756, 30.057]], "species": ["W", "W", "W", "W", "W", "W", "W", "N", "N", "N", "N", "N", "N", "N", "W", "W", "W", "W", "N", "N", "N", "N", "N", "N", "N", "N", "B", "B", "B", "B", "B", "B", "B", "B", "N", "N", "N", "N", "N", "N", "N", "N", "B", "B", "B", "B", "B", "B", "B", "B", "N", "N", "N", "N", "N", "N", "N", "N", "B", "B", "B", "B", "B", "B", "B", "B", "N", "N", "N", "N", "N", "N", "N", "N", "B", "B", "B", "B", "B", "B", "B", "B", "N", "N", "N", "N", "N", "N", "N", "N", "B", "B", "B", "B", "B", "B", "B", "B", "N", "N", "N", "N", "N", "N", "N", "N", "B", "B", "B", "B", "B", "B", "B", "B", "N", "N", "N", "N", "N", "N", "N", "N", "B", "B", "B", "B", "B", "B", "B", "B", "N", "N", "N", "N", "N", "N", "N", "N", "B", "B", "B", "B", "B", "B", "B", "B", "N", "N", "N", "N", "N", "N", "N", "N", "B", "B", "B", "B", "B", "B", "B", "B", "N", "N", "N", "N", "N", "N", "N", "N", "W", "W", "W", "W", "W", "N", "N", "N", "N", "N", "N", "N", "W", "W", "W", "W", "W", "W", "W", "N", "N", "N", "N", "N", "N", "N", "W", "W", "W", "W", "W", "W", "W", "N", "N", "N", "N", "N", "N", "N"], "cartesian_positions_angstrom": [[-2.682, -3.987, -12.099], [-2.689, -1.056, -12.088], [-2.66, -9.858, -12.062], [-2.634, -6.889, -12.054], [-5.211, -5.403, -12.031], [-5.187, -8.378, -12.039], [-5.277, -2.526, -12.041], [-6.011, -6.904, -10.847], [-3.444, -8.36, -10.858], [-1.043, -1.1, -10.844], [-1.045, -3.941, -10.842], [-3.554, -2.528, -10.849], [-3.496, -5.459, -10.796], [-6.077, -9.804, -10.788], [-2.579, -3.86, -9.313], [-2.57, -1.235, -9.31], [-2.611, -9.042, -9.202], [-5.174, -6.325, -9.178], [-3.875, -7.665, -8.147], [-6.44, -7.675, -8.151], [-6.383, -5.116, -8.132], [-1.394, -2.554, -8.148], [-3.818, -10.212, -8.127], [-3.721, -2.548, -8.107], [-3.835, -5.071, -8.098], [-3.824, -0.033, -8.094], [-5.119, -2.548, -7.358], [-2.584, -7.596, -7.238], [-5.138, -7.744, -7.236], [-2.571, -5.158, -7.213], [-5.12, -10.173, -7.202], [-5.095, -5.033, -7.198], [-5.09, -0.069, -7.194], [-2.547, -2.554, -7.128], [-5.116, -3.792, -6.335], [-5.114, -1.31, -6.327], [-2.565, -8.941, -6.31], [-5.121, -6.394, -6.312], [-2.564, -6.39, -6.298], [-5.116, -8.942, -6.291], [-2.545, -3.848, -6.276], [-2.543, -1.266, -6.272], [-3.851, -6.39, -5.403], [-1.273, -3.825, -5.399], [-3.832, -3.829, -5.406], [-6.402, -8.941, -5.402], [-6.385, -6.39, -5.4], [-1.274, -1.281, -5.393], [-3.83, -8.942, -5.399], [-3.828, -1.283, -5.402], [-3.838, -7.663, -4.504], [-6.398, -10.221, -4.509], [-6.385, -5.109, -4.507], [-6.39, -7.668, -4.504], [-3.842, -5.111, -4.514], [-1.273, 0.002, -4.504], [-1.275, -2.556, -4.5], [-3.834, -2.557, -4.51], [-5.112, -10.222, -3.613], [-5.113, -7.666, -3.604], [-5.109, -5.111, -3.607], [-2.557, -10.219, -3.606], [-2.557, -7.662, -3.605], [-2.56, -5.108, -3.611], [-2.556, -2.555, -3.608], [-5.108, -2.555, -3.605], [-5.11, -8.942, -2.71], [-5.11, -6.387, -2.71], [-5.11, -3.832, -2.71], [-2.555, -8.942, -2.71], [-2.555, -6.387, -2.71], [-2.555, -3.832, -2.71], [-2.555, -1.278, -2.71], [-5.11, -1.278, -2.71], [-1.278, -1.278, -1.807], [-3.832, -8.942, -1.807], [-3.832, -6.387, -1.807], [-3.832, -1.278, -1.807], [-6.387, -8.942, -1.807], [-6.387, -6.387, -1.807], [-1.278, -3.832, -1.807], [-3.832, -3.832, -1.807], [-1.278, 0.0, -0.903], [-3.832, -7.665, -0.903], [-3.832, -5.11, -0.903], [-3.832, 0.0, -0.903], [-6.387, -7.665, -0.903], [-6.387, -5.11, -0.903], [-1.278, -2.555, -0.903], [-3.832, -2.555, -0.903], [-5.11, -2.555, 0.0], [0.0, 0.0, 0.0], [-2.555, -7.665, 0.0], [-2.555, -2.555, 0.0], [-2.555, 0.0, 0.0], [-5.11, -7.665, 0.0], [-5.11, -5.11, 0.0], [-2.555, -5.11, 0.0], [-5.11, -1.278, 0.903], [-2.555, -8.942, 0.903], [-2.555, -6.387, 0.903], [-2.555, -1.278, 0.903], [-5.11, -8.942, 0.903], [-5.11, -6.387, 0.903], [-5.11, -3.832, 0.903], [-2.555, -3.832, 0.903], [-3.832, -3.832, 1.807], [-3.832, -1.278, 1.807], [-6.387, -8.942, 1.807], [-1.278, -3.832, 1.807], [-1.278, -1.278, 1.807], [-3.832, -8.942, 1.807], [-3.832, -6.387, 1.807], [-6.387, -6.387, 1.807], [-3.832, -2.555, 2.71], [-3.832, 0.0, 2.71], [-6.387, -7.665, 2.71], [-1.278, -2.555, 2.71], [-1.278, 0.0, 2.71], [-3.832, -7.665, 2.71], [-3.832, -5.11, 2.71], [-6.387, -5.11, 2.71], [-2.555, -5.113, 3.609], [-2.556, -2.556, 3.609], [-2.553, 0.008, 3.608], [-5.108, -5.115, 3.607], [-5.11, -2.556, 3.61], [-0.0, 0.006, 3.606], [-2.554, -7.667, 3.63], [-5.107, -7.664, 3.626], [-5.112, -1.262, 4.509], [-2.554, -1.264, 4.507], [-5.109, -3.847, 4.509], [-2.561, -3.846, 4.51], [-5.106, -6.378, 4.526], [-2.556, -8.953, 4.531], [-5.102, -8.95, 4.53], [-2.555, -6.38, 4.528], [-3.832, -1.268, 5.391], [-1.28, -1.251, 5.402], [-1.279, -3.842, 5.392], [-3.837, -3.86, 5.404], [-6.379, -8.954, 5.422], [-6.38, -6.375, 5.42], [-3.829, -8.954, 5.439], [-3.832, -6.377, 5.432], [-1.289, -2.546, 6.243], [-3.847, -2.563, 6.241], [-6.374, -7.664, 6.287], [-3.83, -7.663, 6.312], [-3.828, -0.025, 6.351], [-6.38, -5.088, 6.349], [-1.275, -0.008, 6.382], [-3.83, -5.107, 6.377], [-5.127, -2.55, 7.114], [-2.574, -2.56, 7.111], [-2.547, -7.665, 7.174], [-5.096, -7.668, 7.22], [-5.076, -0.017, 7.298], [-2.519, -5.098, 7.294], [-2.581, -0.012, 7.317], [-5.133, -5.098, 7.312], [-2.506, -8.898, 8.094], [-2.505, -6.432, 8.098], [-2.59, -1.374, 8.133], [-2.566, -3.759, 8.129], [-5.121, -1.354, 8.133], [-5.142, -3.74, 8.132], [-5.102, -8.926, 8.161], [-5.102, -6.406, 8.159], [-3.88, -2.52, 9.225], [-1.325, -2.602, 9.222], [-6.372, -7.672, 9.368], [-3.736, -8.929, 9.64], [-3.738, -6.402, 9.635], [-1.698, -0.274, 11.068], [-6.853, -9.102, 11.068], [-1.746, -6.23, 11.068], [-4.252, -4.84, 11.068], [-1.656, -3.267, 11.076], [-4.214, -1.842, 11.078], [-4.157, -7.663, 11.322], [-3.373, -0.344, 12.28], [-5.927, -4.769, 12.274], [-5.975, -7.666, 12.316], [-0.823, -1.798, 12.3], [-3.38, -3.311, 12.306], [-3.356, -9.158, 12.45], [-3.354, -6.173, 12.45], [-4.223, -1.826, 13.72], [-1.666, -0.375, 13.767], [-6.76, -9.112, 13.764], [-4.217, -4.722, 13.764], [-1.673, -3.279, 13.714], [-4.214, -7.665, 13.875], [-1.644, -6.215, 13.761], [-3.352, -3.266, 15.164], [-0.802, -1.829, 15.126], [-3.377, -0.378, 15.133], [-3.357, -6.19, 15.201], [-5.927, -4.718, 15.118], [-3.345, -9.117, 15.224], [-5.9, -7.661, 15.206], [-4.234, -1.821, 16.555], [-1.669, -0.377, 16.585], [-6.747, -9.148, 16.568], [-4.229, -4.734, 16.569], [-1.654, -3.274, 16.531], [-4.188, -7.638, 16.608], [-1.668, -6.179, 16.582]]}, "structure_relaxed_in_r2scan": {"lattice_angstrom": [[-5.11, 0.0, 0.0], [-2.555, -10.22, 0.0], [2.091, -0.72, 30.011]], "species": ["W", "W", "W", "W", "W", "W", "W", "N", "N", "N", "N", "N", "N", "N", "W", "W", "W", "W", "N", "N", "N", "N", "N", "N", "N", "N", "B", "B", "B", "B", "B", "B", "B", "B", "N", "N", "N", "N", "N", "N", "N", "N", "B", "B", "B", "B", "B", "B", "B", "B", "N", "N", "N", "N", "N", "N", "N", "N", "B", "B", "B", "B", "B", "B", "B", "B", "N", "N", "N", "N", "N", "N", "N", "N", "B", "B", "B", "B", "B", "B", "B", "B", "N", "N", "N", "N", "N", "N", "N", "N", "B", "B", "B", "B", "B", "B", "B", "B", "N", "N", "N", "N", "N", "N", "N", "N", "B", "B", "B", "B", "B", "B", "B", "B", "N", "N", "N", "N", "N", "N", "N", "N", "B", "B", "B", "B", "B", "B", "B", "B", "N", "N", "N", "N", "N", "N", "N", "N", "B", "B", "B", "B", "B", "B", "B", "B", "N", "N", "N", "N", "N", "N", "N", "N", "B", "B", "B", "B", "B", "B", "B", "B", "N", "N", "N", "N", "N", "N", "N", "N", "W", "W", "W", "W", "W", "N", "N", "N", "N", "N", "N", "N", "W", "W", "W", "W", "W", "W", "W", "N", "N", "N", "N", "N", "N", "N", "W", "W", "W", "W", "W", "W", "W", "N", "N", "N", "N", "N", "N", "N"], "cartesian_positions_angstrom": [[-2.855, -4.01, -12.064], [-2.863, -1.087, -12.071], [-2.888, -9.889, -12.065], [-2.843, -6.95, -11.982], [-5.436, -5.416, -12.038], [-5.387, -8.383, -11.989], [-5.446, -2.55, -12.01], [-6.228, -6.872, -10.785], [-3.691, -8.457, -10.786], [-1.18, -1.126, -10.836], [-1.18, -3.97, -10.82], [-3.713, -2.545, -10.784], [-3.749, -5.535, -10.743], [-6.316, -9.789, -10.756], [-2.675, -3.858, -9.33], [-2.677, -1.242, -9.336], [-2.479, -8.996, -9.229], [-5.042, -6.333, -9.218], [-3.858, -7.626, -8.164], [-6.412, -7.696, -8.169], [-6.355, -5.137, -8.198], [-1.438, -2.548, -8.206], [-3.796, -10.18, -8.199], [-3.778, -2.549, -8.138], [-3.81, -5.078, -8.071], [-3.803, -0.021, -8.072], [-5.142, -2.551, -7.38], [-2.565, -7.599, -7.237], [-5.122, -7.721, -7.232], [-2.547, -5.172, -7.222], [-5.1, -10.148, -7.222], [-5.107, -5.022, -7.227], [-5.104, -0.074, -7.228], [-2.571, -2.552, -7.176], [-5.128, -3.789, -6.348], [-5.131, -1.309, -6.354], [-2.564, -8.939, -6.323], [-5.108, -6.379, -6.319], [-2.549, -6.389, -6.3], [-5.1, -8.931, -6.3], [-2.541, -3.848, -6.289], [-2.54, -1.254, -6.298], [-3.838, -6.386, -5.412], [-1.273, -3.821, -5.417], [-3.836, -3.821, -5.431], [-6.399, -8.942, -5.422], [-6.376, -6.392, -5.414], [-1.276, -1.286, -5.422], [-3.823, -8.939, -5.405], [-3.837, -1.279, -5.44], [-3.828, -7.659, -4.506], [-6.395, -10.222, -4.526], [-6.385, -5.108, -4.515], [-6.383, -7.67, -4.514], [-3.84, -5.102, -4.522], [-1.274, -0.006, -4.51], [-1.274, -2.552, -4.505], [-3.828, -2.547, -4.522], [-5.116, -10.222, -3.618], [-5.109, -7.667, -3.612], [-5.111, -5.11, -3.616], [-2.553, -10.219, -3.616], [-2.549, -7.664, -3.612], [-2.557, -5.108, -3.618], [-2.553, -2.555, -3.614], [-5.104, -2.555, -3.617], [-5.11, -8.942, -2.71], [-5.11, -6.387, -2.71], [-5.11, -3.832, -2.71], [-2.555, -8.942, -2.71], [-2.555, -6.387, -2.71], [-2.555, -3.832, -2.71], [-2.555, -1.278, -2.71], [-5.11, -1.278, -2.71], [-1.278, -1.278, -1.807], [-3.832, -8.942, -1.807], [-3.832, -6.387, -1.807], [-3.832, -1.278, -1.807], [-6.387, -8.942, -1.807], [-6.387, -6.387, -1.807], [-1.278, -3.832, -1.807], [-3.832, -3.832, -1.807], [-1.278, 0.0, -0.903], [-3.832, -7.665, -0.903], [-3.832, -5.11, -0.903], [-3.832, 0.0, -0.903], [-6.387, -7.665, -0.903], [-6.387, -5.11, -0.903], [-1.278, -2.555, -0.903], [-3.832, -2.555, -0.903], [-5.11, -2.555, 0.0], [0.0, 0.0, 0.0], [-2.555, -7.665, 0.0], [-2.555, -2.555, 0.0], [-2.555, 0.0, 0.0], [-5.11, -7.665, 0.0], [-5.11, -5.11, 0.0], [-2.555, -5.11, 0.0], [-5.11, -1.278, 0.903], [-2.555, -8.942, 0.903], [-2.555, -6.387, 0.903], [-2.555, -1.278, 0.903], [-5.11, -8.942, 0.903], [-5.11, -6.387, 0.903], [-5.11, -3.832, 0.903], [-2.555, -3.832, 0.903], [-3.832, -3.832, 1.807], [-3.832, -1.278, 1.807], [-6.387, -8.942, 1.807], [-1.278, -3.832, 1.807], [-1.278, -1.278, 1.807], [-3.832, -8.942, 1.807], [-3.832, -6.387, 1.807], [-6.387, -6.387, 1.807], [-3.832, -2.555, 2.71], [-3.832, 0.0, 2.71], [-6.387, -7.665, 2.71], [-1.278, -2.555, 2.71], [-1.278, 0.0, 2.71], [-3.832, -7.665, 2.71], [-3.832, -5.11, 2.71], [-6.387, -5.11, 2.71], [-2.555, -5.111, 3.61], [-2.556, -2.551, 3.61], [-2.555, -0.0, 3.608], [-5.11, -5.111, 3.607], [-5.111, -2.556, 3.61], [-0.0, -0.0, 3.609], [-2.555, -7.665, 3.62], [-5.108, -7.662, 3.62], [-5.114, -1.268, 4.509], [-2.559, -1.264, 4.512], [-5.11, -3.846, 4.51], [-2.561, -3.841, 4.507], [-5.109, -6.374, 4.52], [-2.554, -8.953, 4.519], [-5.109, -8.952, 4.516], [-2.55, -6.378, 4.52], [-3.839, -1.26, 5.4], [-1.282, -1.253, 5.409], [-1.283, -3.851, 5.395], [-3.836, -3.854, 5.409], [-6.384, -8.949, 5.422], [-6.383, -6.384, 5.426], [-3.832, -8.948, 5.426], [-3.829, -6.376, 5.428], [-1.29, -2.556, 6.241], [-3.849, -2.555, 6.245], [-6.376, -7.668, 6.303], [-3.829, -7.661, 6.3], [-3.832, -0.01, 6.355], [-6.385, -5.1, 6.353], [-1.281, 0.003, 6.376], [-3.839, -5.107, 6.38], [-5.131, -2.558, 7.116], [-2.575, -2.55, 7.114], [-2.562, -7.666, 7.183], [-5.085, -7.67, 7.206], [-5.086, -0.017, 7.298], [-2.527, -5.094, 7.298], [-2.581, -0.017, 7.311], [-5.138, -5.093, 7.311], [-2.519, -8.9, 8.118], [-2.512, -6.43, 8.13], [-2.588, -1.352, 8.131], [-2.566, -3.757, 8.125], [-5.121, -1.354, 8.129], [-5.141, -3.76, 8.131], [-5.098, -8.911, 8.143], [-5.097, -6.42, 8.146], [-3.873, -2.536, 9.18], [-1.319, -2.579, 9.177], [-6.405, -7.697, 9.428], [-3.788, -8.911, 9.641], [-3.797, -6.409, 9.626], [-1.694, -0.244, 11.058], [-6.825, -9.122, 11.019], [-1.715, -6.211, 11.01], [-4.239, -4.853, 11.041], [-1.612, -3.25, 11.045], [-4.177, -1.84, 11.043], [-4.19, -7.651, 11.301], [-3.375, -0.332, 12.252], [-5.91, -4.761, 12.242], [-5.99, -7.661, 12.336], [-0.77, -1.779, 12.283], [-3.348, -3.311, 12.28], [-3.295, -9.134, 12.437], [-3.295, -6.171, 12.435], [-4.177, -1.812, 13.677], [-1.657, -0.361, 13.785], [-6.713, -9.093, 13.805], [-4.205, -4.717, 13.756], [-1.642, -3.281, 13.679], [-4.212, -7.668, 13.896], [-1.608, -6.22, 13.796], [-3.32, -3.259, 15.119], [-0.763, -1.838, 15.074], [-3.352, -0.347, 15.125], [-3.318, -6.211, 15.179], [-5.899, -4.71, 15.087], [-3.306, -9.118, 15.198], [-5.886, -7.643, 15.23], [-4.198, -1.833, 16.486], [-1.63, -0.358, 16.544], [-6.716, -9.109, 16.57], [-4.195, -4.718, 16.525], [-1.623, -3.26, 16.485], [-4.154, -7.663, 16.584], [-1.626, -6.169, 16.56]]}}], "notes_on_the_results": {"notes": ["the search could add or remove atoms at the chemical potentials given, as if from a reservoir, and the interface energy includes what that gained; had the two crystals been their only source, with pure elements left over, the same cells would give 1.32 J/m², or less if those elements reacted in turn"]}, "run_times": ["structure search with the learned potential PET-MAD, 3 runs (136 to 210 atoms): 816 to 1,518 s each on 16 vCPUs (AMD EPYC).", "r²SCAN relaxation in our DFT code (210 atoms): 861 s on 16 vCPUs (Intel Xeon).", "r²SCAN single point in our DFT code (210 atoms): 590 s on 16 vCPUs (AMD EPYC)."]}